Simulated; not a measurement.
{"formula": "Sc12Co6Ag", "space_group": "Im-3", "property": "magnetic ground state among collinear orders", "method": {"name": "r²SCAN", "program": "dft", "known_error": "On metals of V to Ni other than oxides and halides in our tests, it told rightly whether a magnet has a net moment or is an antiferromagnet in 82 of 96, made strong magnets' net moments 14% too large on average, and gave moments to 13 of 22 that have no magnetic order. Its competing phases and elements may have used any of our builds. Put on one zero, their energies agreed within 0.13 meV per atom in nine of ten, but about one magnetic run in fifty ended in another state."}, "notes": ["The moments are spins alone, and a site's is that within a sphere whose radius is about 0.4 of its atom's shortest bond.", "The polarisation is averaged over about 0.1 eV.", "Moments that are too large can reverse the polarisation's sign, as they do in iron.", "r²SCAN puts the magnetic metals Cr, Fe and Co too low in energy beside many of their compounds, so one that has been made can seem unstable, most of all where that element is among its competing phases.", "In our tests r²SCAN made most magnetic metals' net moments too large, a few by over half. A weak moment can be several times too large, and even a large one may not be real."], "caution": "Some of these results are doubtful; see the notes after them.", "structure": {"cell": {"a": 8.955}, "sites": [["Sc", "24g", 0, 0.196, 0.2959], ["Co", "12e", 0.1193, 0, 0.5], ["Ag", "2a", 0, 0, 0]], "relaxed_in": "r²SCAN", "starting_structure": "a calculated one from the Alexandria database"}, "values": {"magnetic_order": "ferrimagnetic", "kind_of_order_is_decided_in_this_method": true, "net_moment_μB_per_formula_unit": 1.09, "magnetisation_T": 0.035, "site_moments_μB": {"Sc": 0.17, "Co": -0.72, "Ag": 0.14}, "spin_polarisation_at_fermi_level_percent": 36, "list_of_orders": [{"order": "parallel spins on Co", "energy_meV_per_magnetic_atom": 0}, {"order": "spins opposed in 1/3 of the Co–Co pairs at 3.57 Å", "energy_meV_per_magnetic_atom": 14.9}, {"order": "spins opposed in all of the Co–Co pairs at 3.57 Å (0.4 μB on Co)", "energy_meV_per_magnetic_atom": 17.9}, {"order": "no moments", "energy_meV_per_magnetic_atom": 25}]}, "ground_state": {"method": "r²SCAN", "program": "dft", "energy_above_hull_meV_per_atom": 72}, "notes_on_the_results": {"notes": ["By their coarse meshes of k-points, the list's energies can be several meV off.", "The largest moments, on Co, are outweighed by an opposed spin that is spread over the other atoms and between them.", "This is the lowest state found from seven collinear starts. The list's distances and energies, per Co, are from rougher runs with fewer k-points, on the structure relaxed from parallel spins. With the two compared states relaxed and with the full k-points, the best other state whose large spins aren't parallel lies 14.5 meV per Co higher."]}}